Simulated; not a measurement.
{"formula": "NbSi2", "space_group": "P6_222", "property": "dilute substitutional solute", "of": {"solute": "As"}, "method": {"name": "r²SCAN supercell, relaxed in a fixed cell and corrected for its strain", "program": "dft", "known_error": "In pure non-magnetic metals, plain r²SCAN missed 22 measured heats of solution by 0.13 eV on average and up to 0.5, 32 changes of volume by 0.6 Å³ and up to 3.8, with transition metals' the worst, and 18 bindings with a vacancy by 0.07 eV and up to 0.2, and all three heats at saturation were 0.3 to 0.7 eV too high; no compound was checked."}, "notes": ["One atom of As took the place of one of Si or Nb in a supercell of 72 atoms that repeats every 9.6 Å, and the atoms were relaxed in the fixed cell. Each of two unlike sites was calculated."], "structure": {"cell": {"a": 4.796, "c": 6.579}, "sites": [["Nb", "3c", 0.5, 0, 0], ["Si", "6i", 0.1584, 0.3168, 0]], "relaxed_in": "r²SCAN", "starting_structure": "a measured one from the Crystallography Open Database"}, "values": {"replaces": "Si", "heat_of_solution_from_its_element_eV": 0.03, "chemical_potential_of_the_replaced_atom_for_that_heat_from_its_element_eV": -0.3, "heat_of_solution_at_saturation_eV": 0.66, "change_of_volume_Å3_per_solute_atom": 2.1, "strongest_binding_with_a_neighbouring_vacancy_that_is_not_rare_at_that_chemical_potential_eV": 0.54, "that_vacancy_is_of": "Si"}, "ground_state": {"method": "r²SCAN", "program": "dft", "energy_above_hull_meV_per_atom": 0, "magnetic_order": "none"}, "notes_on_the_results": {"notes": ["Its heat of solution on Si is 0.03 eV, counted from black As (space group Cmce, not its usual form). That is for the growth of the host that favours the solute most, with a chemical potential, counted from the element at 0 K, of −0.30 eV for Si, in equilibrium with solid Nb₅Si₃ from the Materials Project. The heat would be 3.62 eV on Nb, in the growth that favours each. So those differences needn't be site preferences. The As prefers the site of Si to that of Nb by 4.19 eV where the host is grown poorest in Si, and the site of Si to that of Nb by 3.28 eV where it is poorest in Nb. At saturation the heat on Si is 0.66 eV, with chemical potentials, counted from the elements at 0 K, of −0.33 eV for As and 0.00 eV for Si, in equilibrium with solid NbSiAs from the Materials Project. The higher the heat at saturation, the less dissolves.", "With the As on Si, relaxing moves the nearest atoms: 5 Si by 0.07 Å outwards on average; 5 Nb by 0.01 Å inwards. The As stays on the site, and as nearest neighbours has 5 Nb at 2.61 to 2.83 Å and 5 Si at 2.64 to 2.89 Å. By the cell's stress and the host's bulk modulus, each atom of As would swell the crystal by 2.1 Å³, or 15% of a mean atom's volume. This state has no moments, and no run started with one on the solute.", "On Nb the As would change the volume by +5.7 Å³, ends 0.69 Å off the site, and has 7 Si at 2.45 to 2.84 Å and 2 Nb at 2.82 Å.", "Its binding energy with a vacancy of Si at 2.56 Å is 0.54 eV, so they attract. There the As, which is on Si, moves 0.12 Å towards the empty site. With other neighbours it is 0.37 eV for Si at 2.84 Å, 0.35 eV for Si at 2.63 Å, 0.31 eV for Nb at 2.61 Å and 0.27 eV for Nb at 2.73 Å, and no more for the rest. Each is counted from the solute and the vacancy in cells of their own, with every cell corrected for its strain. A lone vacancy takes 2.16 eV on Si and 3.06 eV on Nb, in the growth for which the heat of solution is given. A kind that takes over 0.3 eV more than the cheapest is rare, and its binding doesn't count.", "No site between the atoms was calculated. Each cell was relaxed again after the As, or a lone vacancy's neighbour, had been pushed 0.3 Å off its place, so that no symmetry could hold it. That lowered the cell's energy by 0.39 eV for the lone As on Nb, and the results above are for that form. A lower form may still have been missed. Zero-point motion and the entropy of vibrations are left out."]}, "run_times": {"this_property": ["Choice of a supercell: 3 s on 16 vCPUs (AMD EPYC).", "r²SCAN single point, 3 runs (9 atoms, 1,440 k-points): 15 to 34 s each on 4 vCPUs, summing to 69 s.", "r²SCAN single point, 22 runs: from 43 s (71 atoms, 18 k-points, spin-polarised) to 5.2 min (71 atoms, 180 k-points) on 16 vCPUs (AMD EPYC), summing to 44 min.", "r²SCAN relaxation in a fixed cell, 31 runs (18 k-points): from 19 s (72 atoms, 4 steps) to 73 s (71 atoms, 6 steps) on 16 vCPUs (AMD EPYC), summing to 22 min.", "Together these used 18 vCPU-hours.", "Its runs, timed or not, include those on the perfect crystal, but not any shared ones behind its elements' energies and its competing phases."]}}